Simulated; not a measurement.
{"formula": "PbS", "space_group": "Fm-3m", "property": "a first look at the phonon spectrum and its stability", "method": {"name": "harmonic phonons in a learned potential, starting from the crystal as relaxed in r²SCAN+rVV10", "program": "the learned potential PET-OMAD", "settings": {"potential": "PET-OMAD"}, "run_in": "PET-OMAD", "by_quantity": ["standard entropy: PET-OMAD, harmonic, on a structure that the potential relaxed and DFT didn't, at 298 K", "heat capacity: PET-OMAD, harmonic, at constant volume, on a structure that the potential relaxed and DFT didn't, at 298 K", "highest phonon at Γ without LO–TO splitting: PET-OMAD, harmonic, on a structure that the potential relaxed and DFT didn't"], "in_general": "The potential, and not DFT, relaxes the crystal. Force constants come from moving each atom in a supercell. A potential has no electric fields or spins, so the LO–TO splitting is missing. In PET-MAD, 14 of 217 non-magnetic crystals known at room temperature have imaginary modes, and nine in ten of the stable ones' entropies lie within 8% of measured ones (CRC Handbook; Robie and Hemingway, 1995). The potential gives the forces, and no DFT is run. Our own scripts relax the crystal, and find the force constants and frequencies at the calculated wavevectors. phonopy interpolates, and the scripts sum over its modes."}, "notes": ["Dispersion: every mode's frequency in cm⁻¹ along three lines from Γ, in the reciprocal axes of the conventional cell, up to the wave that doubles the primitive cell. A point with * is interpolated."], "values": {"has_no_imaginary_phonon_by_a_learned_potential": true, "lowest_optical_phonon_at_Γ_(negative_if_imaginary)_by_a_learned_potential_in_cm⁻¹": 71, "highest_phonon_at_Γ_without_the_LO_shift_by_a_learned_potential_in_cm⁻¹": 71, "lowest_phonon_among_the_waves_that_double_the_cell_(negative_if_imaginary)_by_a_learned_potential_in_cm⁻¹": 36, "most_imaginary_phonon_(negative_or_0_if_there_is_none)_by_a_learned_potential_in_cm⁻¹": 0, "top_of_the_phonon_spectrum_by_a_learned_potential_in_cm⁻¹": 225, "mean_phonon_frequency_by_a_learned_potential_in_cm⁻¹": 106, "ratio_of_the_lowest_phonon_gap's_upper_edge_to_its_lower_(1_if_there_is_no_gap)_by_a_learned_potential": 1, "zero-point_energy_by_a_learned_potential_in_meV_per_atom": 19.7, "vibrational_entropy_at_298_K_by_a_learned_potential_in_J/(K·mol_of_atoms)": 46.7, "harmonic_heat_capacity_at_298_K_by_a_learned_potential_in_J/(K·mol_of_atoms)": 24.2}, "structure": {"cell": {"a": 5.941}, "sites": [["Pb", "4a", 0, 0, 0], ["S", "4b", 0.5, 0.5, 0.5]], "relaxed_in": "r²SCAN+rVV10", "starting_structure": "a measured one from the Crystallography Open Database"}, "notes_on_the_results": {"notes": ["Harmonic phonons in the learned potential PET-OMAD, which learned PBEsol, from moving each atom in a supercell at least 20 Å across. The potential itself relaxed the crystal, to 25.73 Å³ per atom, and every value here is for that structure, which DFT didn't relax. The potential has no electric fields, so a polar insulator's LO–TO splitting is missing, and the top of its spectrum may be too low.", "Stability: no mode is imaginary at the wavevectors that were calculated, and the interpolation finds none between them, though it can miss a weak instability to a uniform strain.", "At Γ the optical modes are at 71 (×3) cm⁻¹. The whole spectrum's top is 225 cm⁻¹.", "On the zone's boundary, where a wave doubles the cell, the lowest mode at each point is 36 cm⁻¹ at X and 49 cm⁻¹ at L. The softest has 97% of its kinetic energy on Pb, and moves the atoms mostly across the wavevector. Pb moves furthest.", "The spectrum has no gap wider than 6 cm⁻¹.", "The mean frequency is 106 cm⁻¹. By element it is 55 for Pb and 157 for S. At 298 K the root-mean-square displacement along one axis is 0.129 Å for Pb and 0.119 Å for S.", "The zero-point energy is 19.7 meV per atom, and the vibrational free energy, with it, is −65 meV per atom at 298 K, −241 at 600 K and −534 at 1000 K. At 298 K the entropy is 46.7 and the heat capacity at constant volume 24.2 J/(K·mol of atoms), which is 97% of 3R. These leave out anharmonicity, thermal expansion and any part of the electrons or spins.", "Along (ζ, 0, 0), ζ = 0: 0 (×3), 71 (×3); ζ = 1/4*: 21 (×2), 49, 84 (×2), 189; ζ = 1/2: 29 (×2), 74, 90 (×2), 201; ζ = 3/4*: 35 (×2), 65, 94 (×2), 166; ζ = 1: 36 (×2), 51, 93 (×2), 106.", "Along (ζ, ζ, 0), ζ = 0: as above; ζ = 1/4: 24, 34, 60, 85, 154, 213; ζ = 1/2: 41, 47, 87, 103, 181, 211; ζ = 3/4: 44, 50, 66, 107, 157, 180; ζ = 1: 36 (×2), 51, 93 (×2), 106.", "Along (ζ, ζ, ζ), ζ = 0: as above; ζ = 1/8*: 24 (×2), 37, 110 (×2), 160; ζ = 1/4*: 37 (×2), 66, 157 (×2), 218; ζ = 3/8*: 45 (×2), 91, 178 (×2), 220; ζ = 1/2: 49 (×2), 99, 182 (×2), 222."]}, "run_times": {"this_calculation": ["The learned potential PET-OMAD, relaxation, and finite-displacement phonons in a supercell (256 atoms, 12 displacements): 15 s on 4 vCPUs (AMD EPYC).", "phonopy, phonon spectrum and thermal properties from given force constants (2 atoms): 2 s on 4 vCPUs (AMD EPYC).", "phonopy, phonon dispersion from given force constants (2 atoms): 2 s on 4 vCPUs (AMD EPYC).", "Together these used 76 vCPU-seconds."]}}